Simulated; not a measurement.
{"material": "amorphous Hf₂Y₂O₇ on AlGaAs₂", "family": "amorphous insulators on silicon, germanium and other cubic channels", "design": {"channel": "AlGaAs2", "host": "Hf", "guest": "Y", "share": 0.5, "nitrogen": 0}, "what": "one cell of amorphous Hf₂Y₂O₇", "formula": "Hf18Y18O63", "method": "Quenched from the melt with the learned potential PET-MAD, which also gave the vibrations, and relaxed with its cell in r²SCAN (our DFT code). The gap with vibrations is from one snapshot, so its difference from the gap at rest is noisy. A gap is at Γ. It passes over one filled level for every 20 anions, and up to as many empty ones that are spread over fewer than ten atoms. The optical permittivity is from r²SCAN in VASP.", "check_against_measurements": {"summary": "This method failed its check, against internal photoemission from one group on 12 channels and photoemission from seven groups on silicon. Between channels, a change in the insulator's conduction edge over the channel's valence edge was 0.68 eV off (root mean square), where 0.5 was allowed and predicting no change gives 0.70. A change of insulator was 0.69 eV off for electrons, against 0.64, and 0.87 for holes, against 0.92. Without silica, both were about twice as far off as predicting no change. Against internal photoemission, the conduction edges of insulators other than silica lay 0.5 eV too low on silicon, on average, and 0.5 eV too high on germanium. Barriers for holes were 0.7 eV too high on average, and Al₂O₃'s and HfO₂'s on silicon 0.9 to 2.3 eV too high. Nine of the alloy channels weren't compared, SiGe among them. The channel's gap, which the barrier for electrons subtracts, is unchecked, as are the density, the permittivity and the bonds.", "properties": {}}, "caveats": ["By our own rule, a cell is partly crystallised if its cations' strongest Bragg peak is over half a perfect crystal's. Glassy ones have 0.15 to 0.4 of it, and some lie between.", "The hybrid's gaps of these glasses can miss those of real films by about 2 eV either way. Silica's is 9.9 eV against a measured 8.9 (Afanas'ev and Stesmans, 2000)."], "quench_ps": 13.8, "partly_crystallised": false, "density_g_cm3": 7.275, "optical_permittivity_zz": 4.022, "gap_ev": {"r2scan": 4.697, "hse06": 5.717, "dielectric_dependent_pbe0": 6.449, "dielectric_dependent_pbe0_with_vibrations": 6.351}, "cations": {"Hf": {"anions_around": 6.222, "median_bond_angstrom": 2.099}, "Y": {"anions_around": 7.056, "median_bond_angstrom": 2.308}}, "largest_force_left_ev_angstrom": 0.038, "structure_from_learned_potential": {"lattice_angstrom": [[10.999, 0.0, 0.0], [0.0, 10.999, 0.0], [0.0, 0.0, 10.999]], "sites_fractional": [["O", 0.6221, 0.6913, 0.5034], ["Hf", 0.8174, 0.137, 0.0779], ["Hf", 0.3902, 0.9347, 0.0195], ["Hf", 0.5737, 0.9747, 0.2803], ["O", 0.3702, 0.7482, 0.0666], ["O", 0.0335, 0.6338, 0.4896], ["O", 0.832, 0.7654, 0.576], ["Hf", 0.9907, 0.9066, 0.2528], ["Hf", 0.2297, 0.6115, 0.7572], ["Y", 0.8353, 0.6353, 0.4125], ["O", 0.9952, 0.794, 0.0751], ["O", 0.9535, 0.4677, 0.3285], ["Hf", 0.1597, 0.1138, 0.0423], ["Y", 0.3255, 0.3163, 0.4939], ["O", 0.8501, 0.0246, 0.224], ["O", 0.3128, 0.3467, 0.8416], ["O", 0.408, 0.7098, 0.6748], ["O", 0.6048, 0.6588, 0.0226], ["Y", 0.5488, 0.2783, 0.2088], ["O", 0.6307, 0.0935, 0.161], ["Y", 0.7655, 0.2766, 0.7551], ["Hf", 0.6667, 0.983, 0.8493], ["O", 0.3759, 0.5684, 0.8703], ["O", 0.8948, 0.7136, 0.8373], ["O", 0.2842, 0.0597, 0.6757], ["Y", 0.7685, 0.6186, 0.7175], ["O", 0.8153, 0.4581, 0.8382], ["Y", 0.8284, 0.1154, 0.4098], ["O", 0.1185, 0.0555, 0.2195], ["Hf", 0.8288, 0.4095, 0.2132], ["O", 0.1754, 0.2957, 0.631], ["O", 0.0066, 0.9687, 0.7053], ["Y", 0.9688, 0.5591, 0.9359], ["O", 0.9823, 0.0807, 0.0043], ["O", 0.6119, 0.8031, 0.229], ["O", 0.2077, 0.5776, 0.1596], ["O", 0.7512, 0.1416, 0.8996], ["Hf", 0.5032, 0.7226, 0.8725], ["O", 0.326, 0.5015, 0.6198], ["O", 0.3793, 0.6399, 0.3726], ["O", 0.828, 0.5477, 0.0862], ["O", 0.2175, 0.1629, 0.4247], ["Y", 0.0915, 0.1162, 0.5939], ["O", 0.0867, 0.3992, 0.9644], ["O", 0.5816, 0.3339, 0.8427], ["O", 0.6864, 0.23, 0.5613], ["Hf", 0.3533, 0.1663, 0.8058], ["O", 0.8094, 0.4781, 0.5582], ["O", 0.6838, 0.9735, 0.4337], ["Hf", 0.6706, 0.8549, 0.577], ["O", 0.9867, 0.9674, 0.4287], ["O", 0.591, 0.5718, 0.8006], ["Y", 0.0293, 0.823, 0.5729], ["O", 0.0816, 0.5039, 0.7336], ["O", 0.4957, 0.3634, 0.3822], ["O", 0.7126, 0.3119, 0.089], ["O", 0.5566, 0.4683, 0.5919], ["O", 0.3681, 0.8566, 0.8456], ["O", 0.559, 0.8908, 0.97], ["Hf", 0.464, 0.4331, 0.7537], ["O", 0.1807, 0.4173, 0.4016], ["O", 0.1731, 0.7701, 0.7054], ["O", 0.1655, 0.1583, 0.8577], ["O", 0.4766, 0.0949, 0.4042], ["O", 0.8693, 0.7714, 0.2777], ["Y", 0.7689, 0.7641, 0.0969], ["Y", 0.0959, 0.2654, 0.2926], ["Y", 0.1771, 0.6094, 0.352], ["Y", 0.2679, 0.9917, 0.3488], ["O", 0.5139, 0.0735, 0.7821], ["Hf", 0.5456, 0.1037, 0.5861], ["Y", 0.656, 0.4688, 0.9748], ["O", 0.4769, 0.4454, 0.1113], ["Hf", 0.1049, 0.3229, 0.8009], ["O", 0.2216, 0.8888, 0.5093], ["Hf", 0.4598, 0.6145, 0.5313], ["O", 0.7968, 0.9215, 0.9704], ["Hf", 0.324, 0.8823, 0.6628], ["O", 0.3575, 0.1114, 0.9856], ["O", 0.9578, 0.2632, 0.7143], ["Hf", 0.6626, 0.3903, 0.4604], ["O", 0.6997, 0.5117, 0.316], ["O", 0.442, 0.2515, 0.6492], ["O", 0.1552, 0.8055, 0.265], ["O", 0.9763, 0.233, 0.4612], ["O", 0.6432, 0.803, 0.7617], ["O", 0.1525, 0.6514, 0.9261], ["Y", 0.9812, 0.8998, 0.891], ["O", 0.4892, 0.9204, 0.5783], ["O", 0.4044, 0.9591, 0.2056], ["O", 0.2231, 0.2659, 0.1323], ["Y", 0.4877, 0.6437, 0.193], ["Y", 0.277, 0.4347, 0.0352], ["Hf", 0.1793, 0.7453, 0.0822], ["O", 0.9298, 0.2593, 0.1701], ["O", 0.7297, 0.2765, 0.326], ["O", 0.1971, 0.9273, 0.015], ["O", 0.7077, 0.018, 0.6675], ["Y", 0.0154, 0.4226, 0.5398]]}, "structure_after_r2scan": {"lattice_angstrom": [[10.974, -0.008, 0.236], [-0.008, 10.968, -0.155], [0.236, -0.155, 11.046]], "sites_fractional": [["O", 0.6104, 0.6868, 0.4875], ["Hf", 0.8142, 0.1325, 0.0799], ["Hf", 0.3927, 0.9458, 0.0226], ["Hf", 0.5655, 0.9886, 0.284], ["O", 0.3717, 0.7586, 0.0557], ["O", 0.0381, 0.6284, 0.4943], ["O", 0.8241, 0.7597, 0.568], ["Hf", 0.978, 0.8999, 0.2484], ["Hf", 0.2348, 0.6168, 0.7517], ["Y", 0.849, 0.6293, 0.4091], ["O", 0.993, 0.795, 0.0743], ["O", 0.9806, 0.4766, 0.3003], ["Hf", 0.1515, 0.1126, 0.0438], ["Y", 0.3326, 0.2985, 0.4961], ["O", 0.8357, 0.0144, 0.221], ["O", 0.3148, 0.3475, 0.8442], ["O", 0.3876, 0.703, 0.6447], ["O", 0.6012, 0.6636, 0.0296], ["Y", 0.5582, 0.2904, 0.2255], ["O", 0.6228, 0.1009, 0.1598], ["Y", 0.7667, 0.272, 0.7622], ["Hf", 0.6735, 0.979, 0.8415], ["O", 0.3722, 0.5765, 0.8653], ["O", 0.8991, 0.7119, 0.8177], ["O", 0.2891, 0.0616, 0.6813], ["Y", 0.7616, 0.6144, 0.7128], ["O", 0.8125, 0.4597, 0.8347], ["Y", 0.8287, 0.1132, 0.4147], ["O", 0.1044, 0.0536, 0.2193], ["Hf", 0.8418, 0.4109, 0.2049], ["O", 0.1809, 0.2879, 0.6337], ["O", 0.9971, 0.9723, 0.7076], ["Y", 0.9658, 0.5635, 0.9249], ["O", 0.979, 0.0728, 0.0025], ["O", 0.5957, 0.8149, 0.2305], ["O", 0.2341, 0.5856, 0.1504], ["O", 0.753, 0.1375, 0.9026], ["Hf", 0.5022, 0.7255, 0.8819], ["O", 0.3383, 0.484, 0.6235], ["O", 0.366, 0.6375, 0.3696], ["O", 0.8277, 0.5488, 0.0824], ["O", 0.2149, 0.153, 0.421], ["Y", 0.0947, 0.1094, 0.5947], ["O", 0.0859, 0.4082, 0.9675], ["O", 0.5795, 0.3344, 0.8488], ["O", 0.6993, 0.2293, 0.5667], ["Hf", 0.3612, 0.1674, 0.8077], ["O", 0.8237, 0.4768, 0.5531], ["O", 0.6729, 0.9806, 0.4354], ["Hf", 0.6603, 0.8457, 0.5665], ["O", 0.9802, 0.9608, 0.4259], ["O", 0.5912, 0.5732, 0.8166], ["Y", 0.0217, 0.8196, 0.5801], ["O", 0.0905, 0.5018, 0.7358], ["O", 0.501, 0.404, 0.4044], ["O", 0.7188, 0.3148, 0.093], ["O", 0.5831, 0.4788, 0.6097], ["O", 0.3734, 0.8588, 0.8393], ["O", 0.5598, 0.8974, 0.9675], ["Hf", 0.4707, 0.4362, 0.7557], ["O", 0.1876, 0.4088, 0.41], ["O", 0.164, 0.7763, 0.714], ["O", 0.1671, 0.1598, 0.8639], ["O", 0.489, 0.1328, 0.407], ["O", 0.8568, 0.7671, 0.2773], ["Y", 0.757, 0.7715, 0.1023], ["Y", 0.0948, 0.2617, 0.2995], ["Y", 0.1679, 0.5925, 0.3418], ["Y", 0.2403, 0.9748, 0.3422], ["O", 0.524, 0.0768, 0.7813], ["Hf", 0.5553, 0.1024, 0.5864], ["Y", 0.6555, 0.4703, 0.9817], ["O", 0.4784, 0.4462, 0.1187], ["Hf", 0.1107, 0.3215, 0.8069], ["O", 0.2059, 0.9028, 0.5198], ["Hf", 0.4573, 0.5881, 0.5116], ["O", 0.7958, 0.9131, 0.9624], ["Hf", 0.3201, 0.8807, 0.6614], ["O", 0.3566, 0.1173, 0.986], ["O", 0.9624, 0.2675, 0.7232], ["Hf", 0.6788, 0.3898, 0.4719], ["O", 0.7218, 0.5004, 0.3222], ["O", 0.4515, 0.2531, 0.6512], ["O", 0.1444, 0.7997, 0.2623], ["O", 0.9759, 0.2332, 0.4689], ["O", 0.6342, 0.7984, 0.7516], ["O", 0.1479, 0.6607, 0.9211], ["Y", 0.986, 0.8911, 0.8856], ["O", 0.4841, 0.9251, 0.5722], ["O", 0.397, 0.97, 0.2108], ["O", 0.2139, 0.2663, 0.133], ["Y", 0.4649, 0.651, 0.1891], ["Y", 0.28, 0.425, 0.0361], ["Hf", 0.1797, 0.7473, 0.0763], ["O", 0.9313, 0.2484, 0.1736], ["O", 0.7322, 0.2712, 0.3299], ["O", 0.2011, 0.9291, 0.019], ["O", 0.7126, 0.0094, 0.6602], ["Y", 0.027, 0.4182, 0.5554]]}, "run_times": ["r²SCAN and HSE06 on the channel's crystal in our DFT code (8 atoms): 41 s on 16 vCPUs (AMD EPYC).", "melt, quench and vibrations of the glass with PET-MAD, 6 runs (99 atoms): 831 to 927 s each on 4 vCPUs (Intel Xeon).", "r²SCAN relaxation of the glass in our DFT code, 6 runs (99 atoms): 112 to 301 s each on 16 vCPUs (AMD EPYC, Intel Xeon).", "levels of the glass in our DFT code, once with HSE06 and twice with dielectric-dependent PBE0, 6 runs (99 atoms): 342 to 863 s each on 16 vCPUs (AMD EPYC, Intel Xeon).", "melt and quench of the insulator on the channel with PET-MAD, 10 runs (221 atoms): 509 to 1,743 s each on 16 vCPUs (AMD EPYC, Intel Xeon).", "r²SCAN relaxation of the stack in our DFT code, 10 runs (221 atoms): 185 to 621 s each on 16 vCPUs (AMD EPYC, Intel Xeon)."]}